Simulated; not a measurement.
{"formula": "HgFePuO6", "space_group": "P-31c", "property": "magnetic ground state among collinear orders", "method": {"name": "r²SCAN+U (U = 2.5 eV on Fe)", "program": "dft", "known_error": "On oxides and halides with a U in our tests, it told rightly whether a magnet has a net moment or is an antiferromagnet in 158 of 184, missed measured ordered moments by 0.3 μB on average, and gave an order to 10 of 11 that really have none."}, "notes": ["The moments are spins alone, and a site's is that within a sphere whose radius is about 0.4 of its atom's shortest bond.", "The values with spin–orbit coupling rest on a further run, with no atom moved and the spins started along c. All the others leave it out. A small change in an actinide's spin doesn't show that the coupling matters little.", "A partly filled 5f shell has several states in r²SCAN, and a calculation can end in one that is up to 0.1 eV per atom above the lowest, with another gap and another ranking of the magnetic orders.", "The moments on plutonium are the spins alone, without the orbital moment, which opposes the spin and is usually as large or larger. The real moments on plutonium, and their order, may be quite different, or they may vanish.", "r²SCAN puts the filled 5f levels of plutonium too high and the empty ones too low, so the real gap may be much wider than r²SCAN's, as it was by 1.5 to 2 eV in our tests of three dioxides."], "caution": "Some of these results are doubtful; see the notes after them.", "structure": {"cell": {"a": 5.329, "c": 9.707}, "sites": [["Hg", "2b", 0, 0, 0], ["Fe", "2c", "1/3", "2/3", 0.25], ["Pu", "2d", "2/3", "1/3", 0.25], ["O", "12i", 0.0027, 0.363, 0.6399]], "relaxed_in": "r²SCAN+U (U = 2.5 eV on Fe)", "starting_structure": "a calculated one from the Alexandria database"}, "values": {"magnetic_order": "ferromagnetic", "kind_of_order_is_decided_in_this_method": true, "net_moment_μB_per_formula_unit": 6.0, "magnetisation_T": 0.59, "site_moments_μB": {"Fe": 3.93, "Pu": 1.28, "O": 0.04}, "with_spin_orbit": {"sizes_of_spin_moments_μB": {"Fe": 3.93, "Pu": 1.16}, "net_spin_moment_μB_per_formula_unit": 5.94}, "without_it_on_the_same_k_points": {"sizes_of_spin_moments_μB": {"Fe": 3.93, "Pu": 1.28}, "net_spin_moment_μB_per_formula_unit": 6.0}, "list_of_orders": [{"order": "parallel spins", "energy_meV_per_magnetic_atom": 0}, {"order": "spins opposed in none of the Fe–Pu pairs at 3.08 Å and half at 4.85 Å", "energy_meV_per_magnetic_atom": 0.8}, {"order": "spins opposed in none of the Fe–Pu pairs at 3.08 Å and all at 4.85 Å", "energy_meV_per_magnetic_atom": 1.6}, {"order": "spins opposed in 1/3 of the Fe–Pu pairs at 3.08 Å and all at 4.85 Å", "energy_meV_per_magnetic_atom": 5.8}, {"order": "spins opposed in all of the Fe–Pu pairs at 3.08 Å and none at 4.85 Å", "energy_meV_per_magnetic_atom": 17.2}, {"order": "Fe opposed to Pu (spins opposed in all of the Fe–Pu pairs at 3.08 Å and all at 4.85 Å)", "energy_meV_per_magnetic_atom": 20}]}, "ground_state": {"method": "r²SCAN+U", "program": "dft", "energy_above_hull_meV_per_atom": 99}, "notes_on_the_results": {"notes": ["By their coarse meshes of k-points, the list's energies can be several meV off.", "This is the lowest state found from 13 collinear starts. The list's distances and energies, per Fe or Pu atom, are from rougher runs with fewer k-points, on the structure relaxed from parallel spins. With the full k-points, and relaxed only where that promised a gain, the best other state lies 0.8 meV per Fe or Pu atom higher. The list leaves out further states, from +6.1 up."]}}